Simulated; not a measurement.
{"material": "amorphous Ge₅Te₆₄Se₃₁", "nominal_atomic_percent": {"Ge": 5.0, "Se": 31.0, "Te": 64.0}, "how_its_cells_were_made": "A learned potential (a NEP) cooled 6 melts of about 100 atoms (starting temperature 1200 K) at 0.7 K/ps, under 0.3 GPa, and another, PET-MAD, annealed them. VASP, in r²SCAN+rVV10 without spin, then relaxed each glass's atoms and volume at 0 K. The melts were cooled under a load, which was chosen to bring six trial glasses near their measured densities. So fast a quench leaves more disorder than a real glass has, and the composition may really crystallise or unmix.", "cells": 6, "density": {"method": "The volume that VASP's r²SCAN+rVV10 gave after the learned potential's quench.", "known_error": "It was about 4% under the measured density in 32 chalcogenide glasses and films.", "g_per_cm3": 5.33}, "thermal_conductivity": {"method": "Calculated by the harmonic theory of Allen and Feldman, in r²SCAN+rVV10 without spin, by our plane-wave PAW DFT code. That relaxed each cell's atoms again at its volume, to 0.003 eV/Å, and found its force constants by perturbation theory, at 300 eV and Γ. They were interpolated to 4×4×4 wavevectors, with the long-ranged forces of the Born charges. Those forces are left out in cells 1, 3, 4, 5 and 6, where the filled and empty levels at that k-point, which may be a defect's, lie within 0.5 eV, and the levels there are smeared by 0.05 eV. A mode's diffusivity sums its couplings to the others by the heat flux, and we gave that sum's delta function a Gaussian's standard deviation of 0.27 to 0.28 meV, which is four spacings of the lower half of the modes. The modes have Bose–Einstein statistics, and the structure is frozen at every temperature. Anharmonicity, the long free paths of sound waves, any electrons' heat and a film's interfaces are left out.", "known_error": "It usually reads low, and it failed its check on changes. For about 35 chalcogenide glasses and films at room temperature, it gave a median of about 0.75 of the measured value, and 0.6 to 1.15 for eight in ten. Most bulk selenides read about 0.7, as did Ge₂Sb₂Te₅, the best-measured film, while one laboratory's films and two Te-rich glasses mostly read high. It followed the changes among bulk Ge–Ga–Se glasses, but among like tellurides it did worse than assuming none. Other temperatures are unchecked, and many such glasses soften or crystallise below 600 K.", "numerical_tests": "In tests on about ten chalcogenide cells, another k-point moved the value at 300 K by up to 4%, and the recommended 500 eV by about 1% at most. Leaving out the Born charges' forces lowered it by 2 to 6%. VASP's force constants, with our own sum, gave 7% more in one cell. Twice the atoms moved GeSe₂'s by −1 ± 3%.", "at_300_k_w_per_m_k": 0.138, "its_standard_error_over_the_cells": 0.001, "by_cell_at_300_k_w_per_m_k": {"1": 0.138, "2": 0.145, "3": 0.138, "4": 0.138, "5": 0.136, "6": 0.135}, "thermal_diffusivity_at_300_k_mm2_per_s": 0.117, "by_temperature_w_per_m_k": {"100 K": 0.131, "150 K": 0.135, "200 K": 0.137, "250 K": 0.138, "300 K": 0.138, "400 K": 0.139, "500 K": 0.139, "600 K": 0.139}}, "minimum_thermal_conductivity": {"method": "Cahill and Pohl's formula, for comparison, with the speeds of sound from Voigt's averages of VASP's r²SCAN+rVV10 elastic constants. For those a learned potential proposed how the ions follow a strain.", "known_error": "It reads high. For about 35 chalcogenides, the value at 300 K was a median 1.3 times the measured one, and 1.1 to 2.1 for eight in ten. Such cells' Young's moduli average about 14% under the measured ones, so the speeds are probably a little low.", "longitudinal_and_transverse_speeds_km_per_s": [2.12, 1.13], "at_300_k_w_per_m_k": 0.23, "at_high_temperature_w_per_m_k": 0.23}, "thermodynamics": {"method": "Our harmonic sums over the same r²SCAN+rVV10 modes of our DFT code, at constant volume.", "known_error": "They weren't checked against measurements. They leave out anharmonicity, expansion, the glass transition and the configurational entropy.", "heat_capacity_j_per_g_k": {"100 K": 0.184, "150 K": 0.205, "200 K": 0.214, "250 K": 0.218, "300 K": 0.221, "400 K": 0.224, "500 K": 0.225, "600 K": 0.226}, "vibrational_entropy_at_300_k_j_per_k_and_mole_of_atoms": 48.9, "zero_point_energy_mev_per_atom": 19.2}, "vibrations": {"method": "Our sums over the same harmonic r²SCAN+rVV10 modes and Allen–Feldman diffusivities of our DFT code, with the cells pooled. A participation ratio is 1 where all atoms share a mode's energy equally.", "known_error": "They weren't checked against measurements. In four cells of various glasses, VASP's wavenumbers agreed within about 5 cm⁻¹ (root mean square). So small a cell describes the lowest band poorly, and overstates a localised mode's participation ratio.", "columns": ["per cent of the modes", "their mean diffusivity in mm²/s", "per cent of the conductivity at 300 K", "their mean participation ratio at Γ", "per cent of the infrared intensity at Γ, by the Born charges of cell 2"], "by_wavenumber_per_cm": {"0 to 20": [4.2, 0.404, 14.9, 0.44, 1.4], "20 to 40": [12.9, 0.26, 29.3, 0.49, 4.5], "40 to 60": [15.2, 0.18, 23.8, 0.47, 9.4], "60 to 80": [14.6, 0.128, 16.2, 0.42, 11.9], "80 to 100": [12.1, 0.08, 8.4, 0.34, 10.7], "100 to 120": [7.0, 0.042, 2.5, 0.19, 14.5], "120 to 140": [5.6, 0.032, 1.5, 0.13, 11.3], "140 to 160": [7.4, 0.031, 1.9, 0.15, 11.1], "160 to 180": [6.5, 0.016, 0.9, 0.1, 4.6], "180 to 200": [4.1, 0.008, 0.3, 0.06, 3.2], "200 to 220": [3.8, 0.004, 0.1, 0.05, 2.7], "220 to 240": [2.0, 0.001, 0.0, 0.03, 3.4], "240 to 260": [1.3, 0.002, 0.0, 0.05, 4.8], "260 to 280": [1.8, 0.003, 0.0, 0.04, 2.1], "280 to 300": [1.2, 0.001, 0.0, 0.04, 3.4], "300 to 320": [0.3, 0.001, 0.0, 0.03, 1.0]}}, "run_times": ["r²SCAN+rVV10 relaxation, perturbation theory and Allen–Feldman sums in our DFT code, 5 runs (100 atoms): 2,924 to 3,687 s each on 16 vCPUs (AMD EPYC).", "r²SCAN+rVV10 relaxation, perturbation theory with a field and Allen–Feldman sums in our DFT code (100 atoms): 3,218 s on 16 vCPUs (AMD EPYC)."]}